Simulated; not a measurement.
{"formula": "Ni2Fe3Ti(PO4)6", "space_group": "R3", "property": "band gap", "method": {"name": "HSE06, without phonons or spin–orbit coupling", "program": "dft", "known_error": "In our tests HSE06 and r²SCAN disagreed on which magnets are half-metals, as on Co₂MnSi and Co₂FeSi, and we have no test of one spin's gap against measurement."}, "notes": ["HSE06 exaggerates a metal's splitting of the spins, and can make a half-metal of one that really has no such gap, or no moments.", "The calculation keeps the crystal's symmetry, so it could miss a gap that needs orbitals or charges to order, or atoms to pair.", "The remaining notes are on the crystal's structure and ground state.", "r²SCAN+U can choose the wrong magnetic order, or give one to a crystal that really has none."], "caution": "The crystal's structure or ground state is in some doubt; see the notes after the results.", "structure": {"cell": {"a": 8.542, "c": 20.381}, "sites": [["Ni", "3a", 0, 0, -0.0001], ["Ni", "3a", 0, 0, 0.5002], ["Fe", "3a", 0, 0, 0.1434], ["Fe", "3a", 0, 0, 0.6435], ["Fe", "3a", 0, 0, 0.8562], ["Ti", "3a", 0, 0, 0.3555], ["P", "9b", 0, 0.7035, 0.2487], ["P", "9b", 0.0006, 0.2962, 0.7496], ["O", "9b", 0.0054, 0.2003, 0.8113], ["O", "9b", 0.014, 0.179, 0.4235], ["O", "9b", 0.013, 0.8176, 0.3092], ["O", "9b", 0.0192, 0.8353, 0.9269], ["O", "9b", 0.139, 0.4668, 0.3545], ["O", "9b", 0.1412, 0.6768, 0.8539], ["O", "9b", 0.1675, 0.4868, 0.7406], ["O", "9b", 0.168, 0.6827, 0.2404]], "relaxed_in": "r²SCAN+U (U = 2.4 eV on Ni, 2.5 eV on Fe and 1.4 eV on Ti)", "starting_structure": "a calculated one from the Materials Project"}, "values": {"band_gap_eV": 0.0, "gap_of_one_spin_eV": 3.65, "sizes_of_the_largest_moments_within_atomic_spheres_μB": {"Fe": 4.03, "Ni": 1.77}}, "ground_state": {"method": "r²SCAN+U", "program": "dft", "energy_above_hull_meV_per_atom": 40, "band_gap_eV": 0.0, "magnetic_order": "ferromagnetic", "kind_of_order_is_decided_in_this_method": false}, "notes_on_the_results": {"notes": ["It is a half-metal in HSE06: the minority spin has a gap of 3.65 eV, with the Fermi level about 0.2 eV above the gap's lower edge.", "In r²SCAN+U it isn't a half-metal.", "The remaining notes are on the crystal's structure and ground state.", "The magnetic order is undecided, since the lowest states are too close to rank with confidence.", "The ground state's Fermi level lies about 0.1 eV below a gap of about 2.6 eV, with 1 hole between them for every 36 atoms. A functional without exact exchange, or a high symmetry, can spread out a carrier that the real crystal traps.", "The crystal comes out as a metal with its U, which suits insulators: a U favours moments, and an order of charges or orbitals that would open a gap can be missed."]}, "run_times": {"this_property": ["HSE06 single point with band energies, 2 runs (36 atoms, 50 k-points, bands at 3 k-points, spin-polarised): 2.5 to 2.7 min each on 32 vCPUs (AMD EPYC).", "PBEsol+U single point, 2 runs (36 atoms, 9 k-points, spin-polarised): 17 to 18 s each on 4 vCPUs (AMD EPYC).", "PBEsol+U search for the lowest filling of the orbitals (36 atoms, 9 k-points, spin-polarised, light settings): 5.8 min on 4 vCPUs (Intel Xeon).", "Together these used 3.2 vCPU-hours."]}}